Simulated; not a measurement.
{"formula": "Ta2RhAl3", "space_group": "P6_3/mmc", "property": "relaxed structure and formation energy", "method": {"name": "r²SCAN", "program": "dft", "known_error": "On alloys and other crystals with few anions or none in our tests, it missed measured formation enthalpies by 0.05 eV per atom and volumes by 1.5% on average. Its competing phases and elements may have used one too. Put on one zero, their energies agreed within 0.13 meV per atom in nine of ten, but about one magnetic run in fifty ended in another state."}, "notes": ["A learned potential took the relaxation's first steps, and DFT finished it. No distortion of lower symmetry was looked for, except any that an order of spins or orbitals brings, so the crystal may be unstable against one.", "The values with spin–orbit coupling rest on a further run, with no atom moved. All the others leave it out.", "The hull is built from a list of measured and predicted phases of these elements, in the same method. Most of those were relaxed by a learned potential and then loosely by DFT, which in a few left the potential's cell as it was.", "In our tests the cohesive energies of 22 transition metals missed by 0.4 eV per atom on average, and a compound carries its elements' errors in proportion.", "The states at the Fermi level are averaged over about 0.1 eV.", "The formation energy is relative to bcc Ta, fcc Rh and fcc Al.", "Our list of phases has no other structure of this formula, so none was compared."], "values": {"formation_energy_eV_per_atom": -0.627, "energy_above_hull_meV_per_atom": 0, "cohesive_energy_eV_per_atom": 5.98, "band_gap_eV": 0.0, "states_at_fermi_level_per_eV_per_atom": 0.56, "unenhanced_sommerfeld_coefficient_mJ_per_K2_per_mol_of_atoms": 1.33, "density_g_per_cm3": 9.93, "volume_Å3_per_atom": 15.21, "magnetic_order": "none", "formation_energy_with_spin_orbit_eV_per_atom": -0.629, "band_gap_with_spin_orbit_eV": 0.0, "states_at_fermi_level_with_spin_orbit_per_eV_per_atom": 0.55, "dimensions_of_bonding": 3, "is_polar": false, "nearest_neighbours_Å": {"Rh–Al": 2.5, "Ta–Ta": 2.86}, "neighbours": {"Ta": "4 Ta (1 at 2.86 and 3 at 3.18 Å), 9 Al at 2.94 Å and 3 Rh at 3.02 Å", "Rh": "6 Al at 2.50 Å and 6 Ta at 3.02 Å [icosahedron]", "Al": "2 Rh at 2.50 Å, 4 Al (2 at 2.53 and 2 at 2.62 Å) and 6 Ta at 2.94 Å [icosahedron]"}, "shortest_distances_of_other_pairs_Å": {"Rh–Rh": 3.98}, "lowest_mixture_of_other_formulas": [{"formula": "Ta2Al", "space_group": "P4_2/mnm", "share_of_atoms": 0.4, "formation_energy_eV_per_atom": -0.302, "structure_is_from": "the Materials Project"}, {"formula": "RhAl", "space_group": "Pm-3m", "share_of_atoms": 0.333, "formation_energy_eV_per_atom": -1.167, "structure_is_from": "the Materials Project"}, {"formula": "TaAl3", "space_group": "I4/mmm", "share_of_atoms": 0.267, "formation_energy_eV_per_atom": -0.369, "structure_is_from": "the Materials Project"}], "energy_above_that_mixture_meV_per_atom": -19}, "structure": {"cell": {"a": 5.148, "c": 7.953}, "sites": [["Ta", "4f", "1/3", "2/3", 0.0705], ["Rh", "2a", 0, 0, 0], ["Al", "6h", 0.8304, 0.6608, 0.25]], "relaxed_in": "r²SCAN", "before_relaxation": {"source": "a calculated one from the Alexandria database", "space_group": "P6_3/mmc", "cell": {"a": 5.18, "c": 7.993}, "sites": [["Ta", "4f", "1/3", "2/3", 0.0709], ["Rh", "2a", 0, 0, 0], ["Al", "6h", 0.8301, 0.6602, 0.25]]}}, "notes_on_the_results": {"notes": ["The relaxed crystal is itself among the listed phases, one from Alexandria.", "No lower state came from starting with parallel or opposed spins."]}, "run_times": {"relaxation_and_ground_state": ["The learned potential PET-MAD, first guess at the structure, which DFT may not use (12 atoms): 14 s on 4 vCPUs (AMD EPYC).", "r²SCAN single point, 9 runs (12 atoms): from 7 s (240 k-points, light settings) to 19 s (700 k-points) on 4 vCPUs (AMD EPYC), summing to 1.7 min.", "r²SCAN single point, 3 runs (24 atoms, spin-polarised, light settings): from 15 s (120 k-points) to 19 s (147 k-points) on 16 vCPUs (AMD EPYC), summing to 53 s.", "r²SCAN relaxation (12 atoms, 245 k-points, 6 steps): 9 s on 16 vCPUs (AMD EPYC).", "r²SCAN single point with band energies (12 atoms, 320 k-points, bands at 129 k-points): 11 s on 16 vCPUs (AMD EPYC).", "r²SCAN single point with density of states (12 atoms, 144 k-points, 1,152-point k-mesh for the density of states): 23 s on 4 vCPUs (AMD EPYC).", "r²SCAN+SOC single point with density of states (12 atoms, 144 k-points, 1,152-point k-mesh for the density of states): 29 s on 16 vCPUs (AMD EPYC).", "Together these used 36 vCPU-minutes."]}}